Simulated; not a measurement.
{"formula": "Dy2ZnS4", "space_group": "Pnma", "property": "point defect", "of": {"defect": "Al on Zn's site"}, "method": {"name": "HSE06 supercell at one k-point, with the atoms held where r²SCAN left them after a search in PBEsol, and corrected for its size", "program": "VASP 6.6.1, with our DFT code for the band gap and the permittivities, and pydefect 0.10.1 for the correction"}, "notes": ["Charges from +1 to −1 were calculated, in a supercell of 56 atoms whose images lie 10.1 Å apart. There, at one mean-value k-point, away from Γ, VASP relaxed eleven defect structures with PBEsol, and then, with r²SCAN, the best at each charge that the defect held. A relaxation stops, often at its first step in the second functional, once it is predicted to gain under 4 meV more in the first or 8 meV in the second, and that gain is counted. One that runs out of steps may have up to 50 meV left. The size correction (after Kumagai and Oba) uses a static permittivity of 12.2 to 14.8 by axis.", "Only the nearest neighbours are listed, so longer bonds may be left out.", "The remaining notes are on the crystal's structure and ground state.", "Dy is calculated as trivalent, with its 4f electrons held in the core, so their moment and levels are left out. Its PAW file is pslibrary's, regenerated with an added f projector that was set by agreement with VASP.", "The gap in r²SCAN is usually too narrow, but the 4f levels that are left out, above all Pr's and Tb's, can really lie inside a wide gap, and make the real one narrower still."], "caution": "Some of these results are doubtful; see the notes after them.", "values": {"host_band_gap_eV": 3.32, "stable_charges": [1, 0], "transition_levels": [{"charges": "+1/0", "above_valence_band_eV": null, "below_conduction_band_eV": null}]}, "structure": {"cell": {"a": 13.49, "b": 7.879, "c": 6.301}, "sites": [["Dy", "4a", 0, 0, 0], ["Dy", "4c", 0.2336, 0.25, 0.4939], ["Zn", "4c", 0.4081, 0.25, 0.911], ["S", "4c", 0.069, 0.25, 0.7419], ["S", "4c", 0.4098, 0.25, 0.2731], ["S", "8d", 0.1681, 0.5154, 0.2454]], "relaxed_in": "r²SCAN", "starting_structure": "a calculated one from the Materials Project"}, "ground_state": {"method": "r²SCAN", "program": "our DFT code", "energy_above_hull_meV_per_atom": 19, "magnetic_order_without_4f_moments": "none"}, "notes_on_the_results": {"notes": ["VASP then ran HSE06 on three of the defect's structures and on the perfect cell, with the atoms held. Those are the states that were stable in r²SCAN or might become so, and the hybrid hasn't tested any other charge. The valence-band top is the perfect cell's highest level, moved by r²SCAN's step from its k-point to the true top, and the gap of 3.3 eV is HSE06's by our DFT code. The 4f electrons of Dy are held in the core, so any band edge, level or trapping that they would bring is left out.", "A carrier that is widely spread in r²SCAN isn't shown to be localised in the hybrid. In so small a cell its exchange with itself and the size correction then make its level too deep, so that isn't settled.", "As the Fermi level rises through the gap, the defect's charge goes from +1 to 0. (+1/0) isn't settled, and came out 3.28 eV above the valence-band top and 0.04 eV below the conduction-band bottom. No negative state was found to be stable in the gap (though the crossing (0/−1) lies only 0.21 eV inside the conduction band).", "Counting from the valence-band top, the study from r²SCAN's energies, in the same gap, has (+1/0) not settled.", "At a charge of +1, it has 4 S at 2.24 to 2.29 Å, where Zn had 4 S at 2.28 to 2.38 Å. At a charge of 0, with one unpaired electron and 56% of the atoms' spin on four Dy, it has 4 S at 2.25 to 2.29 Å, where Zn had 4 S at 2.28 to 2.38 Å.", "At a charge of 0 the structure wasn't relaxed in the hybrid, and may spread the electron too far in so polar a crystal, so its level may be deeper.", "At a charge of −1 the extra electrons spread widely from each of the search's usual starting structures that settled in PBEsol, whose conduction band lies too low. So four distorted starting structures were relaxed again at a k-point where that band lies 0.20 eV higher. The lowest structure that kept those electrons localised was relaxed in r²SCAN at the usual k-point, and kept them there too.", "HSE06 often makes so wide a gap too narrow, by a few tenths of an eV or, in the widest, by over 2 eV, so levels may lie further from one edge or both than is given, and one just inside the true gap may be missed.", "The remaining notes are on the crystal's structure and ground state.", "Learned potentials relaxed some other structures of this formula and put them higher, and DFT didn't calculate them, so one may still be lower."], "on_the_method": {"known_error": "Twenty donors' levels were 0.13 eV from measured ones on average, but the eight deeper than 0.1 eV were 0.3 off and the worst 1.2."}}, "run_times": {"this_property": ["Our DFT code, r²SCAN single point (28 atoms, 18 k-points): 33 s on 4 vCPUs (Intel Xeon).", "Our DFT code, HSE06 single point (28 atoms, 18 k-points): 2.7 min on 32 vCPUs (Intel Xeon).", "Our DFT code, r²SCAN single point with band energies (28 atoms, 32 k-points, bands at 4 k-points): 10 s on 16 vCPUs (AMD EPYC).", "Our DFT code, r²SCAN DFPT Γ-point phonons, permittivity and Born charges with their ground state (28 atoms, 24 k-points, 192-point k-mesh for the field's response in a reduced basis): 13 min on 16 vCPUs (AMD EPYC).", "pydefect, finite-size charge corrections, 17 runs: 2 to 3 s each on 4 vCPUs (AMD EPYC), summing to 48 s.", "Its runs, timed or not, include those on the perfect crystal, and the semilocal search for the defect's structures."]}}